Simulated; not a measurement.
{"formula": "NiMnO2F2", "space_group": "P2/c", "property": "refractive index and optical absorption", "method": {"name": "r²SCAN+U by independent particles, moved to HSE06's gap, without excitons, local fields, phonons or spin–orbit coupling", "program": "dft", "known_error": "We have no test on magnets, and in our tests on 54 other crystals with direct gaps over 1.2 eV, it missed the refractive index measured below the gap by 3% on average."}, "notes": ["In a magnet one shift for all transitions is crude, and those within an ion's own shell, which colour many such crystals, are missing.", "The onsets share the error of HSE06's gap. In our tests on 44 magnetic insulators of 3d metals, HSE06 missed the measured gap, mostly an edge of absorption, by 0.7 eV on average, and was usually too wide.", "The remaining notes are on the crystal's structure and ground state.", "In our tests on oxides, the gap in r²SCAN with a U missed measured ones by 0.5 eV on average, and was about as often too wide as too narrow.", "r²SCAN+U can choose the wrong magnetic order, or give one to a crystal that really has none."], "values": {"refractive_index_at_long_wavelengths": 2.09, "electronic_permittivity": 4.37, "refractive_index_at_589_nm": 2.18, "refractive_index_at_589_nm_by_polarisation": {"at 19° from a": 2.09, "along b": 2.09, "at 19° from c": 2.34}, "birefringence_at_long_wavelengths": 0.205, "birefringence_at_589_nm": 0.248, "abbe_number": 16, "onset_of_direct_absorption_at_1_per_μm_eV": 3.58, "onset_above_band_gap_eV": 0.15, "onset_of_direct_absorption_at_10_per_μm_eV": 4.1, "direct_absorption_at_589_nm_per_μm": 0, "efficiency_of_an_ideal_solar_cell_0.5_μm_thick_by_direct_absorption_percent": 0.9}, "structure": {"cell": {"a": 4.48, "b": 5.483, "c": 4.939, "beta": 89.86}, "sites": [["Ni", "2e", 0, 0.1668, 0.25], ["Mn", "2f", 0.5, 0.6163, 0.25], ["O", "4g", 0.2779, 0.3928, 0.4291], ["F", "4g", 0.2432, 0.1228, 0.9018]], "relaxed_in": "r²SCAN+U (U = 2.4 eV on Ni and 1.7 eV on Mn)", "starting_structure": "a calculated one, made by putting other elements into a structure from the Materials Project or the Crystallography Open Database and relaxing it with the learned potential PET-OMat"}, "ground_state": {"method": "r²SCAN+U", "program": "dft", "energy_above_hull_meV_per_atom": 42, "magnetic_order": "antiferromagnetic"}, "notes_on_the_results": {"notes": ["Every transition is moved up by 1.22 eV, which makes the least direct gap 3.57 eV, as in HSE06. The band gap in HSE06 is 3.43 eV, and without phonons nothing is absorbed between the two.", "The transition across r²SCAN+U's least direct gap is forbidden or nearly so: its Kane energy 2|p|²/m is under 0.01 eV. The first transition at that point whose mean Kane energy is 1 eV or more lies 2.70 eV higher.", "Some polarisation reaches 1 per μm at 3.57 eV, and at 3.68 eV all of them do, a spread of 0.11 eV. The first polarisation lies at 38° from c and the last at 38° from a, 90° apart.", "Up to 11 eV, the mean ε₂, smoothed, has peaks of 6.0 at 4.8 eV and 4.9 at 6.8 eV."]}, "run_times": {"this_property": ["HSE06 single point with band energies (24 atoms, 30 k-points, bands at 9 k-points, spin-polarised): 65 s on 16 vCPUs (AMD EPYC).", "r²SCAN+U single point with independent-particle optics, 2 runs (24 atoms, 168 k-points, spin-polarised): 50 s (1 k-point for the optics, 72 empty bands) and 26 min (99 empty bands) on 16 vCPUs (AMD EPYC).", "Together these used 7.4 vCPU-hours."]}}